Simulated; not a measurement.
{"what": "The least recoil energy that knocks Hf off a surface, as in sputtering and in the ion step of plasma atomic layer etching", "surface": "bare amorphous HfO₂, then modified (O replaced by 2 Br: 1 in the cell, or 0.8 per nm²)", "kick": "It's given to the Hf atom, along the outward normal.", "series": "Other records change the material, its ending, the modifier, its coverage, the kicked atoms or the angle.", "method": "Born–Oppenheimer molecular dynamics in plane-wave PAW DFT, with r²SCAN in VASP, a cutoff of 400 eV and no dipole correction. It has Γ alone, Gaussian smearing of 0.08 eV, whose free energy it follows, and the PAW files Br, H, Hf_pv and O.", "search": "The kicked atoms are given one common velocity, and the rest start still, at 0 K. Velocity Verlet moves them on VASP's forces, with no thermostat and a time step that keeps each move under about 0.1 Å. As bonds stretch, the electrons are solved again from spin-polarised starts, and a lower state is taken. A trial near the threshold then goes back to about where that state became the lower. The energy that it still gains is added to the outward motion of the kicked atoms and their ligands. A trial ends once the leading atom has turned back, or has come clear, with whatever it carries, by 2.5 Å more than the covalent radii's sum and at least 4 Å, or by 0.8 Å less once it's over the whole slab and pulled by under 0.2 eV/Å. One that does neither in 1.6 ps or 700 steps, or that nears the slab's next image, counts as not leaving. One that is clear counts as leaving if it has energy to spare. That is its kinetic energy along the normal, less the binding that remains and the numerical drift of the total energy, of which a hot molecule, or one with atoms that weren't kicked, is charged only its rise's share. The binding comes from the slab and the fragment calculated apart, each neutral and as it stands. Kicks are tried until one that takes it off and one that doesn't lie within 6%. That assumes that a stronger kick never does less, which can fail where the atom runs into others or can take them with it. Where that seemed likely, a weaker kick was tried too.", "limits": "This is one site and one direction, and counts only the first flight. What leaves is taken to be neutral, and the electrons stay in their lowest state that was found. Their total spin is free to change, which a real flight may be too quick for, and would then cost more. There are no vibrations, which would spread the threshold, and no spin–orbit coupling, which would lower it for a heavy open-shell atom. It isn't the ion energy at which sputtering begins, since an ion passes on only part of its energy, and that has to be turned outwards.", "check_against_measurements": "Three thresholds in r²SCAN were checked against electron-beam damage. A threshold's largest part is the energy to free an atom, which was checked by 24 elements' cohesive energies, without zero-point or spin–orbit terms. In r²SCAN those are a mean of 0.36 eV (6%) off, and the differences between elements 0.51 eV (25%), of which 94% have the right sign. The three thresholds meet the marks that were set beforehand, and those differences miss theirs, of 20%. Neither check has a surface of this sort, so it's unchecked.", "slab": "Hf₂₈Br₂H₆O₅₈, over 119 Å². The slab was cut from a glass that the learned potential PET-MAD-S 1.6 quenched from the melt, and that r²SCAN+rVV10 relaxed to zero stress. Its lower part is held, and carries three split water molecules. That potential placed the water, and annealed the slab, and r²SCAN+rVV10 then chose among several forms. Of the surface before its modification: This is one patch of 1.2 nm² of one glass, whose sites differ from each other and from other patches'. The modified layer is the lowest, in r²SCAN+rVV10 in our DFT code, of those that learned potentials proposed after 5,145 trial structures. A plasma leaves a layer that is less ordered, and often thicker. Its lattice is r²SCAN+rVV10's, from our DFT code. Its free atoms were relaxed in r²SCAN in VASP, to a largest force of 0.04 eV/Å.", "threshold_in_r²SCAN": {"eV": 18.7, "between_eV": [18.18, 19.2], "found": "where the spare energy vanishes, by interpolation", "the_Hf_leaves_just_above_it_as": "HfBrO₂"}, "doubts": ["Some of these results are doubtful; see the notes after them."], "the_kicked_atoms": {"about": "In r²SCAN, before the kick. Bonds are judged by distance, up to 1.25 times the covalent radii's sum, but none is counted between a compound's cations, and only one for an H on a non-metal. Bader's charges scatter by about 0.1 e between like atoms.", "kicked_mass_Da": 178.5, "depth_of_the_Hf_under_the_highest_atom_Å": 1.65, "bonds_to_the_rest_Å": {"Hf–O": [1.98, 1.99, 2.05, 2.05, 2.43], "Hf–Br": [2.7]}, "in_the_way": "Going straight, a kicked Hf would pass 1.76 Å from O 80. They're 1.99 Å apart at rest, and their covalent radii sum to 2.41. That atom is carried off too.", "Bader_charges_e": {"the_kicked_Hf": 2.53, "mean_of_the_atoms_that_hold_it": {"Br": -0.64, "O": -1.27}}, "the_slab's_gap_on_these_k_points_eV": 4.11}, "frozen_removal_energy": {"about": "The energy to take the kicked atoms far away with every atom frozen, theirs and the slab's, as single points on the r²SCAN structure. The slab and the free atoms are each neutral, and each the lowest that a few starting spins led to. The other methods start from r²SCAN's electronic states, and only rVV10 has long-range dispersion. Nothing relaxes, so it's more than a desorption energy.", "eV": {"r²SCAN": 23.6, "r²SCAN+rVV10": 23.89, "PBEsol": 23.79, "RPBE": 21.44, "HSE06": 23.52}, "the_methods": "agree that it costs energy", "spread_eV": 2.45, "spread_%_of_r²SCAN's": 10.4, "moments_in_r²SCAN_μB": {"free Hf": 2, "the slab that is left": 4.0}}, "trials_in_r²SCAN": [{"kick_eV": 15.45, "outcome": "the Hf turned back", "after_fs": 279, "steps_calculated": 98, "highest_rise_Å": 3.86, "drift_of_the_total_energy_%_of_the_kick": 2.4}, {"kick_eV": 18.18, "outcome": "HfBrO₂ comes clear, but would fall back", "after_fs": 306, "steps_calculated": 115, "highest_rise_Å": 5.56, "kinetic_energy_along_the_normal_eV": 1.18, "binding_that_remains_eV": 1.53, "spare_eV": -0.62, "drift_of_the_total_energy_%_of_the_kick": 2.7}, {"kick_eV": 19.2, "outcome": "HfBrO₂ leaves", "after_fs": 291, "steps_calculated": 116, "highest_rise_Å": 6.05, "kinetic_energy_along_the_normal_eV": 2.15, "binding_that_remains_eV": 1.33, "spare_eV": 0.56, "gained_by_changes_of_spin_state_eV": 0.01, "drift_of_the_total_energy_%_of_the_kick": 2.3}, {"kick_eV": 20.57, "outcome": "HfBrO₂ leaves", "after_fs": 184, "steps_calculated": 91, "highest_rise_Å": 4.81, "kinetic_energy_along_the_normal_eV": 4.03, "binding_that_remains_eV": 0.78, "spare_eV": 3.0, "gained_by_changes_of_spin_state_eV": 0.03, "drift_of_the_total_energy_%_of_the_kick": 2.0}, {"kick_eV": 33.35, "outcome": "HfO₂ leaves", "after_fs": 160, "steps_calculated": 107, "highest_rise_Å": 6.6, "kinetic_energy_along_the_normal_eV": 14.11, "binding_that_remains_eV": 0.37, "spare_eV": 13.42, "gained_by_changes_of_spin_state_eV": 0.03, "drift_of_the_total_energy_%_of_the_kick": 1.4}], "the_slowest_flight_that_left": {"about": "In r²SCAN, after the kick of 19.2 eV. The rise, the kinetic energy and the pull are along the normal, for the centre of mass of the kicked atoms with any ligands that hung on them, less any that have broken away. Their moment is that within the PAW spheres, which hold only part of it.", "columns": ["fs", "rise_Å", "kinetic_energy_eV", "the_cell's_potential_energy_eV", "pull_back_eV_per_Å", "moment_μB"], "rows": [[13.1, 0.58, 16.98, 1.94, 5.76, 0.0], [23.93, 1.03, 14.51, 3.85, 5.32, 0.0], [38.11, 1.56, 11.89, 6.01, 4.36, 0.0], [50.96, 2.01, 10.32, 6.51, 2.52, 0.0], [67.31, 2.54, 8.98, 8.36, 4.78, 0.0], [85.09, 3.03, 5.24, 11.32, 9.0, 0.0], [109.49, 3.5, 2.58, 11.68, 1.31, 0.0], [145.04, 4.0, 1.47, 13.01, -0.13, 0.0], [184.38, 4.53, 1.9, 14.28, -1.48, 0.0], [212.8, 5.0, 2.99, 13.44, 0.64, 0.0], [244.82, 5.5, 1.88, 14.58, -0.98, 0.01], [286.74, 6.02, 0.71, 14.98, 0.36, 0.04]], "hardest_pull_eV_per_Å": 9.0, "at_a_rise_of_Å": 3.03, "as_HfBrO₂_comes_clear": {"angle_from_the_normal_deg": 18, "kinetic_energy_of_its_sideways_motion_eV": 0.23, "kinetic_energy_of_its_rotation_and_vibration_eV": 0.95, "kinetic_energy_of_the_slab_eV": 1.29, "largest_move_of_an_atom_of_the_slab_Å": 0.87}}, "least_energy_of_a_particle_that_could_give_the_kick": {"about": "By the kinematics of one elastic head-on collision, from the r²SCAN threshold. They hold only for one direct hit from behind the atom, as by an electron that has crossed a thin foil, and aren't thresholds for a plasma's ions.", "an_ion_eV": {"He": 218.0, "Ne": 51.3, "Ar": 31.3, "Kr": 21.5, "Xe": 19.2}, "an_electron_keV": 837.0}, "tests_of_the_method": {"The frozen removal energy in r²SCAN on a shifted 2×2 mesh": {"eV": 23.6, "difference_eV": 0.0, "difference_%": 0.0}, "The frozen removal energy in r²SCAN with harder or semicore PAW files at 600 eV": {"eV": 23.42, "difference_eV": -0.18, "difference_%": -0.8}}, "structure": {"about": "In Å, with atoms counted from 0.", "cell": [[11.045, 0.0, 0.0], [-0.301, 10.819, 0.0], [0.0, 0.0, 25.8]], "symbols": ["O", "O", "O", "Hf", "Hf", "O", "O", "O", "Hf", "O", "Hf", "Hf", "O", "O", "O", "O", "O", "Hf", "O", "Hf", "Hf", "O", "O", "O", "O", "O", "O", "Hf", "O", "O", "Hf", "O", "Hf", "Hf", "O", "Hf", "O", "O", "O", "Hf", "O", "H", "H", "O", "H", "H", "O", "H", "H", "O", "Hf", "O", "O", "O", "O", "O", "Hf", "Hf", "O", "O", "Hf", "O", "O", "Hf", "O", "O", "O", "O", "Hf", "O", "Hf", "O", "Hf", "O", "O", "O", "O", "Hf", "O", "Hf", "O", "Hf", "Hf", "O", "O", "O", "O", "Hf", "O", "O", "O", "Hf", "Br", "Br"], "positions": [[4.261, 1.958, 4.916], [9.528, 8.735, 4.066], [10.165, 4.413, 4.75], [1.026, 4.792, 4.981], [-0.088, 9.996, 4.558], [4.146, 7.474, 2.655], [6.901, 8.256, 4.61], [1.971, 3.436, 3.627], [3.057, 7.979, 4.209], [5.046, 4.194, 6.951], [2.333, 1.742, 4.914], [5.618, 2.347, 6.356], [9.872, 0.572, 5.287], [7.57, 2.533, 5.751], [1.544, 9.102, 3.87], [0.983, 5.385, 6.872], [2.018, 6.307, 4.3], [8.725, 8.243, 5.782], [9.403, 6.454, 6.39], [8.717, 4.309, 6.109], [5.617, 9.168, 6.042], [10.53, 9.066, 6.431], [4.279, 2.08, 8.061], [5.564, 0.263, 6.567], [1.72, 0.124, 5.932], [3.958, 7.954, 6.117], [6.887, 7.56, 6.973], [8.797, 1.012, 6.78], [7.66, 9.826, 6.836], [9.74, 2.813, 7.216], [-0.152, 6.857, 7.828], [7.726, 4.499, 7.956], [0.732, 10.249, 7.7], [0.517, 3.438, 7.92], [1.548, 3.061, 6.13], [6.206, 5.764, 7.69], [1.466, 8.172, 7.661], [6.846, 1.814, 8.203], [5.192, 9.052, 8.168], [3.387, 7.977, 8.179], [6.962, 5.309, 5.578], [6.879, 6.044, 4.958], [6.892, 8.544, 3.691], [1.034, 0.885, 3.479], [0.503, 1.544, 3.021], [2.618, 3.776, 3.006], [4.565, 9.685, 4.312], [4.377, 10.627, 4.22], [3.936, 6.808, 2.0], [4.17, 6.147, 8.282], [4.023, 3.976, 8.755], [9.426, 8.072, 8.842], [9.926, 0.179, 8.29], [10.336, 5.047, 8.612], [5.786, 4.459, 9.593], [2.813, 10.193, 8.573], [5.124, 0.29, 8.657], [7.388, 8.723, 8.738], [0.964, 1.474, 8.354], [3.866, 2.852, 10.598], [7.486, 3.154, 9.601], [-0.053, 3.111, 10.181], [0.501, 6.818, 9.938], [5.073, 4.385, 11.726], [6.789, 6.903, 9.4], [0.474, 9.914, 9.708], [4.432, 0.224, 10.595], [6.659, 10.434, 9.587], [10.744, 1.04, 10.005], [8.434, 4.732, 10.651], [10.423, 5.141, 10.597], [8.742, 1.652, 10.382], [2.271, 10.064, 10.732], [2.052, 4.008, 9.12], [6.362, 2.704, 11.226], [7.956, 8.663, 10.938], [3.058, 8.13, 10.24], [10.293, 8.544, 10.794], [6.304, 5.824, 12.316], [7.631, 6.557, 11.171], [4.525, 3.078, 13.08], [7.697, 10.761, 11.248], [5.067, 1.406, 12.141], [1.569, 1.221, 11.057], [9.719, 10.442, 11.404], [6.699, 0.381, 12.597], [1.004, 4.908, 11.788], [1.952, 3.238, 10.987], [9.621, 6.778, 11.651], [3.446, 5.302, 10.98], [1.043, 8.598, 11.786], [2.108, 6.767, 11.441], [3.303, -0.214, 13.384], [3.072, 6.832, 13.788]], "held_atoms": [0, 1, 2, 3, 4, 5, 6, 7, 8, 9, 10, 11, 12, 13, 14, 15, 16, 17, 18, 19, 20, 21, 22, 23, 24, 25, 26, 27, 28, 29, 30, 31, 32, 33, 34, 35, 36, 37, 38, 39, 40, 41, 42, 43, 44, 45, 46, 47, 48], "kicked_atoms": [82], "direction_of_the_kick": [0, 0, 1], "moves_of_over_0.2_Å_by_the_end_of_the_trial_at_19.2_eV": {"O 52": [0.21, 0.06, -0.15], "O 54": [0.03, -0.34, 0.06], "Hf 57": [-0.01, -0.23, 0.06], "Hf 60": [0.2, -0.02, -0.18], "Hf 63": [0.32, -0.79, -0.18], "O 64": [0.07, -0.31, 0.0], "O 66": [0.08, -0.36, 0.0], "O 67": [0.1, -0.04, -0.21], "O 71": [0.13, -0.08, -0.35], "O 74": [0.34, -0.62, -0.02], "O 75": [-0.6, -0.14, 0.03], "O 78": [-0.18, -0.53, -0.06], "Hf 79": [-0.25, -0.06, 0.16], "O 80": [2.88, -1.62, 4.06], "Hf 81": [-0.25, 0.24, -0.28], "Hf 82": [0.99, 0.17, 6.05], "O 83": [0.01, -0.15, 0.16], "O 84": [-0.38, -0.21, -0.29], "O 85": [-0.26, -0.4, 6.47], "O 88": [-0.19, 0.04, -0.05], "O 89": [0.11, -0.28, 0.3], "Hf 91": [0.19, -0.27, 0.08], "Br 92": [0.58, 0.66, 2.96], "Br 93": [-0.39, 0.31, 0.05]}}, "notes_on_the_results": {"doubts": ["At 18.18 eV, HfBrO₂ came clear with no moment, though it has an odd number of electrons when neutral. So it's probably an ion there, and the binding that remains, 1.53 eV (8% of the kick), includes the cost of making it neutral. As an ion, it may leave after a weaker kick."]}, "run_times": ["r²SCAN relaxation in VASP (94 atoms): 1,098 s on 16 vCPUs (AMD EPYC).", "single point in VASP (r²SCAN), 10 runs (90 to 94 atoms): 144 to 1,835 s each on 16 vCPUs (AMD EPYC, Intel Xeon).", "single points of a free atom or molecule in VASP, in several spin states (r²SCAN), 6 runs (1 to 4 atoms): 118 to 1,190 s each on 16 vCPUs (AMD EPYC, Intel Xeon).", "a leg of a r²SCAN trajectory in VASP, 18 runs (94 atoms): 924 to 5,228 s each on 16 vCPUs (AMD EPYC, Intel Xeon).", "single points in VASP (r²SCAN, r²SCAN+rVV10, PBEsol, RPBE), 2 runs (93 to 94 atoms): 293 to 1,543 s each on 16 vCPUs (AMD EPYC).", "single points of a free atom or molecule in VASP, in several spin states (r²SCAN, r²SCAN+rVV10, PBEsol, RPBE) (1 atoms): 642 s on 16 vCPUs (AMD EPYC).", "r²SCAN single point in VASP, with Bader's charges by critic2 (94 atoms): 194 s on 16 vCPUs (AMD EPYC).", "single points in VASP (r²SCAN, HSE06), 2 runs (93 to 94 atoms): 1,149 to 3,477 s each on 16 vCPUs (AMD EPYC).", "single points of a free atom or molecule in VASP, in several spin states (r²SCAN, HSE06) (1 atoms): 798 s on 16 vCPUs (Intel Xeon)."]}